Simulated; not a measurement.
{"step": "Al(CH3CH(CH2)CH3)(Me-amd)* → Al(Me-amd)* + CH3CH(CH2)CH3*", "abbreviations": {"CH3CH(CH2)CH3": "isobutyl, C4H9", "Me-amd": "N,N'-dimethylacetamidinate, C4H9N2"}, "face": "RhAl(110)", "about": "Part of a network of reactions for the thermal atomic layer deposition of RhAl on itself. The slab was cut from the crystal at rev-vdW-DF2's lattice (a = 2.990 Å), and is 6.4 Å thick, with its lowest 50% of atoms held and Al and Rh outermost. In rev-vdW-DF2 it had the lowest surface energy of 8 endings of 5 low-index faces that aren't polar, each in its smallest cell, at chemical potentials midway between those of the film's equilibria with its two neighbouring solids. In rev-vdW-DF2's tests of this slab with Cl, CO and an adatom, a finer k-mesh than the energies' moved an energy of adsorption by up to 0.04 eV (2.3%), a wider cell (where the site was the same) by 0.009 eV (0.5%), and more held layers by 0.06 eV (3.7%), where the percentages are of those energies' mean size.", "method": "Plane-wave PAW DFT in our DFT code. rev-vdW-DF2 made the structures and vibrations, from starts that learned potentials proposed, and r²SCAN+rVV10, optB88-vdW and RPBE are single points on those structures. optB88-vdW is close kin to rev-vdW-DF2, so their agreement shows little, and RPBE has no dispersion, so it binds large fragments too weakly. A star marks what is adsorbed. Each fragment is alone in its cell on a clean face, where a film that grows is crowded and rough. Energies are electronic, with no zero-point energy unless they say so. The slab is Al56Rh56, with its lowest 56 atoms held, in a cell of 1.77 nm² by 25 Å, with a dipole correction. Its k-mesh is 2×2 shifted for structures and 2×2 shifted for energies, which are extrapolated from a Gaussian smearing of 0.2 eV. Each energy had a search for lower electronic states. rev-vdW-DF2's also tested for a magnet, and the other methods have spin only where it found one. Wavenumbers are with the slab held still, so by the reduced mass the stretch of a bond to one of its atoms is too low, by up to about half where that atom is much the lighter. Reactants and products are each at their lowest found, and apart, from runs that aren't among those timed here. Atoms count as bonded within 1.22 times the sum of their covalent radii plus 0.1 Å, and hollows of different stacking aren't told apart.", "search": "The learned potential PET-MAD began 18 scans and 40 guesses with the bonds half made, and refined the lowest, which it also tried at 24 other places. Another learned potential climbed from 32 copies of the lowest tops. DFT tried 3 of the lowest paths, and a lower one may exist. Moves between sites and conformers are taken to be faster than the step. One calculator jumped between all these structures, which is the likely cause of any warning on its trajectory's energy.", "known_errors": ["Against 15 barriers of small molecules on Ru, Rh, Ir and NiAl, derived from measurements (three are those of functionals that match molecular beams, one of them RPBE), the mean absolute error was 0.41 eV (46% of the mean size) in rev-vdW-DF2, 0.50 (55%) in r²SCAN+rVV10, 0.35 (39%) in optB88-vdW and 0.16 (18%) in RPBE. On average rev-vdW-DF2 put the 7 from the gas 0.56 eV (77%) too low, the 5 splittings on the surface 0.29 eV (31%) too low and the 3 recombinations 0.28 eV (22%) too high. In rev-vdW-DF2, 29 differences between them of over 0.2 eV (0.87 on average) were 58% off, and 86% had the right sign. So rev-vdW-DF2 missed our pass mark (0.2 eV and 25%, with differences under 50% off and 85% right in sign). RPBE met it. Trends between faces are barely tested. No measured case had a halogen, a precursor or a large ligand, or was on Mo or a silicide.", "In all 26 whole reactions that were checked against tabulated enthalpies (of metal halides, carbonyls and RuO₄), all four methods put the way from the gaseous precursor to the film too far uphill, by a mean 1.6 to 1.9 eV a molecule (47% to 57% of the mean size). Their spread doesn't show this error, and how it's shared among the steps is unknown.", "A random 162 steps were searched again on PET-MAD alone, about three times as hard and from another seed. In rev-vdW-DF2 its top was over 0.1 eV lower (about 14% of a typical barrier) in 24, and that much higher in 11. Only 10 of the lower ones were converged saddles that lead to the products, and those were at most 0.5 eV lower.", "As a test of the program alone, VASP made r²SCAN+rVV10 single points on the same structures for 1099 steps of smaller fragments without spin. Its barriers differed from our DFT code's by a mean 0.004 eV (0.6% of their mean size), and by at most 0.03."], "outcome": "The top is a saddle that was converged on DFT's forces, with a negative curvature along its mode. DFT relaxations from its two sides gave the structures before and after it. Those could stop at 0.05 eV/Å, so either may be a shelf and no true minimum.", "top_above_the_reactants_eV": {"rev-vdW-DF2": 0.59, "r²SCAN+rVV10": 0.55, "optB88-vdW": 0.7, "RPBE": 0.37, "range": "0.33 eV, 60% of their mean size (0.15 eV without RPBE)"}, "reaction_energy_eV": {"rev-vdW-DF2": 0.15, "r²SCAN+rVV10": 0.11, "optB88-vdW": 0.27, "RPBE": -0.3, "range": "0.57 eV, 275% of their mean size (0.16 eV without RPBE)", "signs": "differ, but only by RPBE's"}, "rates": {"about": "By transition-state theory, at kT/h over the highest in free energy of the top and the two sides, with no tunnelling, diffusion or count of equivalent paths. Where two fragments meet, a constant is per site, and is to be multiplied by both coverages. The adsorbate's atoms vibrate harmonically on a rigid slab, with imaginary modes and those under 50 cm⁻¹ raised to that, which understates the entropy of what is loosely bound.", "°C": [200, 300, 400], "forward": {"rev-vdW-DF2_zero_point_change_to_the_top_eV": -0.01, "rev-vdW-DF2_prefactor_over_the_top_at_300_°C_per_s": "5.7e+13", "log10_rate_constant_per_s": {"rev-vdW-DF2": [7.5, 8.6, 9.4], "r²SCAN+rVV10": [8.0, 9.0, 9.8], "optB88-vdW": [6.3, 7.7, 8.6], "RPBE": [9.8, 10.6, 11.1], "range": [3.5, 2.9, 2.5], "range_without_RPBE": [1.7, 1.3, 1.2]}}, "backward": {"rev-vdW-DF2_zero_point_change_to_the_top_eV": 0.01, "rev-vdW-DF2_prefactor_over_the_top_at_300_°C_per_s": "8.7e+11", "log10_rate_constant_per_s": {"rev-vdW-DF2": [7.1, 7.9, 8.5], "r²SCAN+rVV10": [7.2, 8.0, 8.6], "optB88-vdW": [7.3, 8.1, 8.6], "RPBE": [4.7, 5.9, 6.8], "range": [2.6, 2.2, 1.8], "range_without_RPBE": [0.2, 0.2, 0.1]}}}, "in_rev-vdW-DF2": {"apart": {"Al(CH3CH(CH2)CH3)(Me-amd)*": "Al to 1 Al and 1 Rh; N to 1 Al", "Al(Me-amd)*": "Al to 2 Al and 2 Rh", "CH3CH(CH2)CH3*": "C to 1 Rh"}, "along_the_path": {"before": {"eV_against_the_top_on_the_structures_mesh": -0.14, "parting_Al1–C2_Å": 2.06, "bonded": "Al to 2 Al and 2 Rh"}, "top": {"eV_against_the_top_on_the_structures_mesh": 0.0, "parting_Al1–C2_Å": 2.62, "bonded": "Al to 2 Al and 2 Rh; C to 1 Rh"}, "after": {"eV_against_the_top_on_the_structures_mesh": -0.03, "parting_Al1–C2_Å": 3.03, "bonded": "Al to 2 Al and 2 Rh; C to 1 Rh; H to 1 Rh"}}, "at_the_top": {"bonds_to_the_slab_Å": {"Al1–Rh(s)": [2.46, 2.47], "Al1–Al(s)": [2.92, 2.97], "C2–Rh(s)": [2.29]}, "own_bonds_Å": {"C2–C5": 1.55, "C5–C7": 1.54, "C5–C11": 1.52, "Al1–N19": 1.93, "C15–N19": 1.45, "Al1–C20": 2.33, "N19–C20": 1.34, "C20–C21": 1.49, "Al1–N25": 1.93, "C20–N25": 1.34, "N25–C26": 1.45}, "bader_charge_e": 0.91, "bader_charges_e": {"Al1": 2.08, "C2": -0.3, "C5": 0.07, "C7": 0.02, "C11": 0.0, "C15": 0.36, "N19": -1.36, "C20": 0.97, "C21": 0.01, "N25": -1.36, "C26": 0.36}, "work_function_eV": {"clean": 5.02, "with_it": 3.96}, "d_band_centre_of_the_bonded_atoms_when_clean_eV": -1.62, "largest_move_of_a_slab_atom_Å": 0.3, "wavenumbers_cm-1": "53i 30 41 45 51 67 71 81 92 105 112 113 137 139 181 201 227 231 243 263 277 285 335 372 397 502 509 559 581 586 631 789 799 892 903 935 939 998 1008 1056 1061 1084 1103 1126 1134 1139 1159 1198 1249 1282 1310 1338 1347 1348 1365 1382 1403 1415 1425 1428 1432 1440 1441 1442 1444 1448 1450 1493 1505 2615 2899 2901 2902 2909 2925 2940 2947 2948 2952 2965 2982 2992 2995 2998 3004 3010 3056", "structure_Å": "Al1 0.00 0.00 1.93; C2 -2.26 -1.29 2.19; H3 -3.15 -1.91 1.90; H4 -2.72 -0.32 2.49; C5 -1.74 -1.99 3.47; H6 -0.95 -1.37 3.93; C7 -2.90 -2.05 4.48; H8 -2.56 -2.49 5.43; H9 -3.71 -2.68 4.08; H10 -3.31 -1.05 4.68; C11 -1.17 -3.38 3.23; H12 -1.91 -4.04 2.76; H13 -0.86 -3.85 4.18; H14 -0.28 -3.35 2.58; C15 2.39 -1.07 3.77; H16 3.26 -0.39 3.78; H17 2.59 -1.84 3.01; H18 2.32 -1.57 4.75; N19 1.16 -0.38 3.42; C20 0.69 0.70 4.04; C21 1.32 1.36 5.22; H22 1.88 2.25 4.88; H23 0.56 1.71 5.93; H24 2.02 0.70 5.74; N25 -0.40 1.16 3.41; C26 -1.09 2.38 3.77; H27 -0.45 3.28 3.68; H28 -1.48 2.34 4.81; H29 -1.95 2.52 3.10; Al(s) -1.32 1.68 -0.08; Al(s) 1.18 -1.87 -0.06; Rh(s) 1.11 0.74 -0.14; Rh(s) -1.33 -1.04 0.12"}}, "notes": ["Whatever has over nine atoms other than H is in a wider cell than the rest. Each energy is taken against its own cell's clean slab."], "run_times": ["a search for a fragment's poses with the learned potential PET-MAD (141 atoms): 1,623 s on 16 vCPUs (AMD EPYC).", "a search for a step's saddles with the learned potential PET-MAD (141 atoms): 4,029 s on 16 vCPUs (Intel Xeon).", "rev-vdW-DF2 search for a saddle and its ends in our DFT code, with the learned potential PET-MAD choosing the steps, 2 runs (141 atoms): 2,066 to 5,444 s each on 16 vCPUs (Intel Xeon).", "rev-vdW-DF2 relaxation of a slab in our DFT code (112 atoms): 67 s on 16 vCPUs (AMD EPYC).", "rev-vdW-DF2 single point on a slab in our DFT code, with a search for lower electronic states, 3 runs (112 to 141 atoms): 44 to 938 s each on 16 vCPUs (AMD EPYC, Intel Xeon).", "r²SCAN+rVV10 single point on a slab in our DFT code, with a search for lower electronic states, 2 runs (112 to 141 atoms): 207 to 273 s each on 16 vCPUs (AMD EPYC, Intel Xeon).", "optB88-vdW single point on a slab in our DFT code, with a search for lower electronic states, 2 runs (112 to 141 atoms): 58 to 122 s each on 16 vCPUs (AMD EPYC).", "RPBE single point on a slab in our DFT code, with a search for lower electronic states, 2 runs (112 to 141 atoms): 45 to 155 s each on 16 vCPUs (AMD EPYC, Intel Xeon).", "searches for saddles and their ends with a learned potential, and not DFT (141 atoms): 30 s on one shared H100.", "rev-vdW-DF2 force constants of an adsorbate by finite differences in our DFT code, 5 runs (141 atoms): 915 to 3,152 s each on 16 vCPUs (AMD EPYC, Intel Xeon)."]}